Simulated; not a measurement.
{"formula": "Hg2ZnTe3", "space_group": "Cc", "property": "relaxed structure and formation energy", "method": {"name": "r²SCAN+rVV10", "program": "dft", "known_error": "On compounds with a large volume per atom in our tests, it missed measured formation enthalpies by 0.06 eV per atom and volumes by 1.7% on average. Its competing phases and elements may have used one too. Put on one zero, their energies agreed within 0.13 meV per atom in nine of ten, but about one magnetic run in fifty ended in another state."}, "notes": ["A learned potential took the relaxation's first steps, and DFT finished it. No distortion of lower symmetry was looked for, except any that an order of spins or orbitals brings, so the crystal may be unstable against one.", "The hull is built from a list of measured and predicted phases of these elements, in the same method. Most of those were relaxed by a learned potential and then loosely by DFT, which in a few left the potential's cell as it was.", "A label such as Hg1 counts that element's sites, in the structure's order.", "The formation energy is relative to solid Hg, hcp Zn and trigonal Te.", "Our list of phases has no other structure of this formula, so none was compared.", "With spin–orbit coupling a gap in r²SCAN+rVV10 is usually too narrow, so it needn't be nearer the real one than the gap without."], "caution": "Some of these results are doubtful; see the notes after them.", "structure": {"cell": {"a": 7.79, "b": 13.539, "c": 7.785, "beta": 109.25}, "sites": [["Hg", "4a", 0, 0.0847, 0], ["Hg", "4a", 0.0037, 0.2551, 0.4996], ["Zn", "4a", 0.0009, 0.42, 0.9984], ["Te", "4a", 0.1163, 0.4261, 0.3588], ["Te", "4a", 0.1212, 0.2603, 0.8824], ["Te", "4a", 0.1428, 0.0846, 0.3833]], "relaxed_in": "r²SCAN+rVV10", "before_relaxation": {"source": "a calculated one from the Alexandria database", "space_group": "Cc", "cell": {"a": 7.929, "b": 13.785, "c": 7.929, "beta": 109.28}, "sites": [["Hg", "4a", 0, 0.0841, 0], ["Hg", "4a", 0.0018, 0.2547, 0.4998], ["Zn", "4a", 0.0003, 0.42, 0.9995], ["Te", "4a", 0.1156, 0.4259, 0.3604], ["Te", "4a", 0.1196, 0.2602, 0.8825], ["Te", "4a", 0.1423, 0.0847, 0.3833]]}}, "values": {"formation_energy_eV_per_atom": -0.281, "energy_above_hull_meV_per_atom": 5, "cohesive_energy_eV_per_atom": 2.06, "band_gap_eV": 0.21, "gap_is_direct": true, "least_direct_gap_eV": 0.21, "density_g_per_cm3": 7.28, "volume_Å3_per_atom": 32.3, "magnetic_order": "none", "formation_energy_with_spin_orbit_eV_per_atom": -0.29, "band_gap_with_spin_orbit_eV": 0.0, "states_at_fermi_level_with_spin_orbit_per_eV_per_atom": 0.006, "dimensions_of_bonding": 3, "is_polar": true, "nearest_neighbours_Å": {"Zn–Te": 2.63, "Hg–Te": 2.82}, "neighbours": {"Hg1": "4 Te (3 at 2.82 and 1 at 2.83 Å) [HgTe₄ tetrahedron, angles 106 to 114°]", "Hg2": "4 Te at 2.82 Å [HgTe₄ tetrahedron]", "Zn": "4 Te (2 at 2.63, 1 at 2.64 and 1 at 2.65 Å) [ZnTe₄ tetrahedron]", "Te1": "2 Zn at 2.64 and 2.65 Å and 2 Hg at 2.82 and 2.83 Å", "Te2": "1 Zn at 2.63 Å and 3 Hg at 2.82 Å", "Te3": "1 Zn at 2.63 Å and 3 Hg at 2.82 Å"}, "lowest_mixture_of_other_formulas": [{"formula": "HgTe", "space_group": "F-43m", "share_of_atoms": 0.667, "formation_energy_eV_per_atom": -0.161, "structure_is_from": "the Materials Project"}, {"formula": "ZnTe", "space_group": "F-43m", "share_of_atoms": 0.333, "formation_energy_eV_per_atom": -0.534, "structure_is_from": "the Materials Project"}], "energy_above_that_mixture_meV_per_atom": 5}, "notes_on_the_results": {"notes": ["The values with spin–orbit coupling rest on a further run, with no atom moved. All the others leave it out. The states at the Fermi level that it has with the coupling are averaged over about 0.1 eV, and the mesh of k-points doesn't resolve so few.", "With a gap as narrow as this crystal's, r²SCAN+rVV10 can put the wrong valley lowest, as it does in Ge.", "Through its 4 Te, each Hg shares corners with 7 Hg (Hg–Te–Hg 103 to 109°) and 5 Zn. Through its 4 Te, Zn shares corners with 10 Hg and 2 Zn (Zn–Te–Zn 115°).", "The relaxed crystal is itself among the listed phases, one from Alexandria.", "No moments survive from a start with parallel spins.", "The band gap is direct, at Γ.", "With spin–orbit coupling any gap is at most 0.02 eV.", "In r²SCAN+rVV10, a gap as narrow as this crystal's is often half the real one, or less."]}, "run_times": {"relaxation_and_ground_state": ["The learned potential PET-MAD, first guess at the structure, which DFT may not use (12 atoms): 10 s on 4 vCPUs (Intel Xeon).", "r²SCAN+rVV10 single point, 6 runs (12 atoms): from 17 s (36 k-points, light settings) to 44 s (128 k-points) on 4 vCPUs, summing to 3.3 min.", "r²SCAN+rVV10 relaxation (12 atoms, 60 k-points, 5 steps): 12 s on 16 vCPUs (AMD EPYC).", "r²SCAN+rVV10 single point with band energies, 3 runs (12 atoms, 4×4×4 k-mesh): from 23 s (bands at 5 k-points) to 58 s (bands at 94 k-points) on 4 vCPUs, summing to 1.7 min.", "r²SCAN+rVV10+SOC single point with band energies (12 atoms, 36 k-points, bands at 9 k-points): 33 s on 16 vCPUs (Intel Xeon).", "r²SCAN+rVV10+SOC single point with density of states (12 atoms, 60 k-points, 480-point k-mesh for the density of states): 10 min on 16 vCPUs (Intel Xeon).", "Together these used 3.2 vCPU-hours."]}}